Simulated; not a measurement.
{"material": "IrO₂ on InP(001)", "family": "semiconductors under one contact", "design": {"semiconductor": "InP", "face": "(001)", "contact": "IrO2"}, "name": "IrO₂ on InP(001)", "semiconductor": "InP", "semiconductor_face": "(001)", "contact": "IrO2", "contact_structure": "rutile type", "contact_space_group": "P4_2/mnm", "spin": "none, so any magnetic order is left out", "terminating_element": null, "segregated_element": null, "method": "Periodic cells of alternating semiconductor and contact, each with two interfaces and its own orientation of the contact, which takes the strain. The learned potential PET-MAD chose each cell's endings and arrangement. Our DFT code then relaxed all but the semiconductor's middle in r²SCAN (PAW, 480 eV). A barrier joins r²SCAN's Fermi level to the bulk's HSE06 band edges through the electrostatic potential in that middle, with spin–orbit coupling in the valence edge. It and the interface energy are means of the cell's two interfaces. The interface energy is against the bulk semiconductor and the strained contact, whose strain energy is the learned potential's, at the chemical potentials given, which are in the middle of any range that is left free, and against the pure element for any added atoms. That with no reservoir has each cell at the potentials that favour it least, of those that the two crystals allow. A relaxation has settled once its forces are under 0.12 eV/Å and the next step promises under 0.03 eV, or once they are under 0.35 eV/Å and two steps have gained under 0.03 eV.", "check_against_measurements": {"summary": "The calculated electron barriers were compared with 84 published values, for cleanly laid metals and a few silicides on 16 semiconductors, and their difference between two semiconductors under one contact was 0.42 eV off (root mean square), or 0.38 eV without two partly finished cases. Diamond, SiC, GaN and ZnO were then set aside, as their barriers had been 0.6 to 1.2 eV off in separate checks of changing the contact, and on the other eleven it was 0.30 eV off, against 0.58 eV for predicting none, with barriers that were 0.16 eV too low on average, and nearly 0.4 eV on ZnS, ZnTe and CdTe. The difference between two contacts on one III–V crystal was worse than predicting none, and so was that between two nitrides or other such compounds on Si or Ge. On Ge, counting a later comparison, six of the seven contacts that were calculated under 0.35 eV measure 0.49 to 0.60. The ordered alloys, InAs, GaSb, AlSb, AlP, BP, BAs, BeTe, CdSe, the polar faces of CdS, compound contacts on any of these but Si and Ge, hole barriers, interface energies and the effect of changing the face are unchecked.", "properties": {"electron barrier": {"bar": "missed, with an error in a change of 0.42 eV, against a bar of 0.40 and 1.50 for predicting no change, once two partly finished cases are counted", "least_change_taken_as_resolved": "0.45 eV"}}, "failed": {"a barrier's change between two contacts on one III–V crystal": "an error in a change of 0.22 eV, against a bar of 0.40 and 0.17 for predicting no change", "a barrier's change between two nitrides or other such compounds on Si or Ge": "an error in a change of 0.36 eV, against a bar of 0.40 and 0.26 for predicting no change"}}, "notes": ["every interface is clean and at 0 K; the search lets the outer 3 to 4 Å of each crystal mix, which for a reactive metal can take up most or all of the contact, as that may be only 11 Å thick", "the search is short and can miss the lowest arrangement, and the barriers have no image lowering or band bending", "the k-mesh is shifted to leave out the zone's centre, so states at a band's very edge aren't sampled; a negative barrier means that the Fermi level lies in the band, and its size is rough", "VASP supplied the band edges' small steps from the k-mesh to the true extrema, and the spin–orbit shift"], "caution": "Some of these results are doubtful; see the notes after them.", "electron_barrier_eV": 0.37, "hole_barrier_eV": 0.97, "hse06_band_gap_eV": 1.34, "interface_energy_J_per_m2": -2.1, "interface_energy_with_no_reservoir_J_per_m2": -0.98, "values_are": "means over the cells", "cells_without_a_result": 0, "barrier_standard_error_eV": 0.3, "barrier_standard_error_is": "from the difference between a cell's two interfaces", "chemical_potentials_against_the_elements_eV": {"In": -0.38, "P": -0.38, "Ir": -1.42, "O": -0.71}, "cells": [{"contact_face": "(100)", "contact_strains_percent": [4.0, -1.6], "area_angstrom2": 87.1, "formula": "In41Ir30O74P43", "electron_barrier_eV": 0.21, "hole_barrier_eV": 1.12, "interface_energy_J_per_m2": -1.87, "rough_electron_barriers_at_the_semiconductors_upper_and_lower_faces_from_the_field_in_its_middle_eV": [0.14, 0.28], "k_mesh": [4, 4, 1], "largest_force_eV_per_angstrom": 0.071, "relaxation_settled": true, "thickest_mixed_layer_angstrom": 3.0, "contact_atoms": 104, "contact_atoms_over_3.6_angstrom_from_the_semiconductors": 46, "structure_from_the_learned_potential": {"lattice_angstrom": [[4.174, 8.349, 0.0], [-8.349, 4.174, 0.0], [-1.415, -2.38, 36.582]], "species": ["O", "O", "O", "O", "O", "O", "O", "O", "O", "O", "O", "O", "Ir", "Ir", "Ir", "Ir", "Ir", "Ir", "O", "O", "O", "O", "O", "O", "O", "O", "O", "O", "O", "O", "P", "P", "P", "In", "In", "In", "In", "In", "O", "O", "P", "P", "P", "P", "P", "In", "In", "In", "In", "In", "P", "P", "P", "P", "P", "In", "In", "In", "In", "In", "P", "P", "P", "P", "P", "In", "In", "In", "In", "In", "P", "P", "P", "P", "P", "In", "In", "In", "In", "In", "P", "P", "P", "P", "P", "In", "In", "In", "In", "In", "P", "P", "P", "P", "P", "In", "In", "In", "In", "In", "P", "P", "P", "P", "P", "In", "In", "In", "In", "In", "O", "O", "O", "O", "O", "P", "O", "O", "O", "P", "O", "O", "P", "P", "O", "P", "O", "Ir", "In", "Ir", "Ir", "Ir", "Ir", "Ir", "O", "O", "O", "O", "O", "O", "O", "O", "O", "O", "O", "O", "Ir", "Ir", "Ir", "Ir", "Ir", "Ir", "O", "O", "O", "O", "O", "O", "O", "O", "O", "O", "O", "O", "Ir", "Ir", "Ir", "Ir", "Ir", "Ir", "O", "O", "O", "O", "O", "O", "O", "O", "O", "O", "O", "O", "Ir", "Ir", "Ir", "Ir", "Ir", "Ir"], "cartesian_positions_angstrom": [[-2.324, 2.499, -14.979], [-3.016, 8.049, -14.931], [0.47, 1.121, -14.939], [-0.236, 6.713, -14.915], [2.562, 5.303, -14.91], [-5.084, 3.908, -14.905], [0.154, 3.928, -14.569], [-3.353, 10.9, -14.565], [2.221, 8.065, -14.506], [-0.61, 9.453, -14.475], [-2.689, 5.273, -14.456], [-5.465, 6.684, -14.434], [1.196, 9.55, -13.674], [-0.85, 5.392, -13.648], [4.025, 8.164, -13.637], [1.87, 4.042, -13.613], [-1.621, 10.96, -13.617], [-3.642, 6.76, -13.565], [-1.122, 1.428, -12.724], [0.885, 5.545, -12.661], [-4.635, 8.366, -12.613], [-6.757, 4.091, -12.643], [-1.9, 6.68, -12.55], [-4.047, 2.574, -12.46], [-1.344, 3.955, -12.215], [-2.538, 9.764, -12.243], [0.938, 2.759, -12.167], [-4.886, 10.904, -12.152], [-4.205, 5.643, -11.965], [0.532, 8.502, -11.909], [-0.59, 2.64, -11.843], [-4.038, 9.6, -11.748], [0.214, 9.906, -11.185], [-6.092, 5.472, -11.178], [1.573, 6.551, -10.936], [-2.467, 5.521, -10.826], [-2.05, 10.213, -9.994], [-1.889, 1.976, -9.767], [-5.881, 7.159, -9.854], [-1.578, 7.078, -9.706], [2.125, 4.357, -9.188], [-6.318, 4.138, -8.988], [2.094, 8.056, -8.804], [-2.172, 4.182, -8.714], [-1.998, 8.161, -8.638], [0.08, 8.334, -7.219], [-4.299, 4.227, -7.368], [-4.276, 8.389, -7.443], [0.027, -0.033, -7.37], [0.11, 4.24, -7.511], [-4.177, 2.139, -5.889], [-4.224, 6.304, -5.918], [-4.145, 10.424, -5.898], [0.001, 2.119, -5.982], [0.022, 6.204, -5.864], [2.087, 6.262, -4.428], [-2.087, 2.087, -4.428], [-2.087, 6.262, -4.428], [-2.087, 10.436, -4.428], [-6.262, 6.262, -4.428], [2.087, 8.349, -2.952], [-2.087, 4.174, -2.952], [-2.087, 8.349, -2.952], [-6.262, 4.174, -2.952], [2.087, 4.174, -2.952], [-4.174, 8.349, -1.476], [0.0, 0.0, -1.476], [0.0, 4.174, -1.476], [0.0, 8.349, -1.476], [-4.174, 4.174, -1.476], [-4.174, 10.436, 0.0], [0.0, 2.087, 0.0], [0.0, 6.262, 0.0], [-4.174, 2.087, 0.0], [-4.174, 6.262, 0.0], [-2.087, 6.262, 1.476], [-2.087, 10.436, 1.476], [-6.262, 6.262, 1.476], [2.087, 6.262, 1.476], [-2.087, 2.087, 1.476], [-2.087, 8.349, 2.952], [-6.262, 4.174, 2.952], [2.087, 4.174, 2.952], [2.087, 8.349, 2.952], [-2.087, 4.174, 2.952], [0.0, 4.174, 4.428], [0.0, 8.349, 4.428], [-4.174, 4.174, 4.428], [-4.174, 8.349, 4.428], [0.0, 0.0, 4.428], [0.01, 6.245, 5.87], [-4.161, 2.123, 5.908], [-4.11, 6.255, 5.941], [-4.193, 10.449, 5.972], [-0.088, 2.066, 5.89], [-6.304, 6.195, 7.223], [2.019, 6.257, 7.403], [-2.132, 2.168, 7.453], [-1.98, 6.161, 7.431], [-2.057, 10.534, 7.372], [-1.851, 8.398, 8.718], [1.941, 4.037, 8.74], [1.871, 8.361, 8.868], [-6.278, 4.285, 8.924], [-1.853, 4.161, 9.03], [-4.1, 8.077, 9.656], [-0.188, 0.139, 10.143], [-4.076, 4.327, 10.247], [-0.081, 8.474, 10.619], [0.392, 3.861, 10.794], [-3.298, 6.475, 10.933], [-0.721, 2.006, 11.151], [-0.15, 6.388, 11.22], [-4.3, 2.426, 11.277], [-4.066, 11.02, 11.38], [-4.2, 9.512, 11.628], [-2.849, 9.168, 12.332], [2.501, 8.51, 12.356], [-4.445, 5.148, 12.446], [-3.258, 6.195, 12.488], [-1.945, 5.104, 12.588], [-5.477, 9.42, 12.581], [-0.356, 5.836, 12.68], [-1.15, 1.614, 12.679], [-0.216, 8.982, 12.798], [-4.28, 2.253, 12.865], [-6.916, 4.242, 13.264], [1.072, 4.274, 13.373], [3.27, 7.102, 13.746], [-3.047, 7.859, 13.828], [-2.463, 2.996, 13.893], [0.588, 1.696, 14.016], [-5.141, 4.093, 14.052], [-0.499, 7.403, 14.211], [-0.311, 3.451, 14.635], [1.482, 7.415, 14.885], [-3.888, 10.132, 14.952], [-5.892, 5.845, 14.917], [-3.331, 4.506, 15.008], [-1.366, 8.854, 15.165], [1.924, 4.374, 15.298], [-0.244, 0.234, 15.326], [-2.952, 1.765, 15.466], [-3.601, 7.152, 15.506], [-0.89, 5.948, 15.505], [-5.745, 3.122, 15.598], [-2.652, 5.725, 16.414], [-0.581, 10.009, 16.437], [-5.413, 7.116, 16.308], [-3.365, 11.335, 16.367], [0.184, 4.439, 16.319], [2.169, 8.59, 16.321], [-4.432, 5.67, 17.276], [-2.351, 9.92, 17.327], [1.133, 2.888, 17.147], [3.177, 7.086, 17.19], [-1.601, 4.275, 17.239], [0.422, 8.496, 17.256], [-2.01, 7.058, 17.706], [-4.058, 2.934, 17.731], [-4.8, 8.467, 17.653], [-6.889, 4.303, 17.701], [0.789, 5.67, 17.708], [-1.294, 1.514, 17.66], [-3.01, 8.563, 18.566], [-5.086, 4.393, 18.59], [2.57, 5.783, 18.549], [0.49, 1.62, 18.542], [-0.217, 7.173, 18.566], [-2.274, 3.006, 18.569], [-3.287, 4.481, 19.454], [-1.221, 8.656, 19.45], [-6.093, 5.873, 19.449], [-3.994, 10.058, 19.444], [-0.497, 3.098, 19.443], [1.573, 7.263, 19.435], [-3.661, 7.247, 19.871], [-5.731, 3.103, 19.914], [1.923, 4.472, 19.88], [-0.153, 0.316, 19.878], [-0.859, 5.878, 19.898], [-2.943, 1.707, 19.883], [-2.653, 5.785, 20.776], [-0.564, 9.961, 20.773], [-5.434, 7.161, 20.763], [-3.336, 11.357, 20.789], [0.139, 4.395, 20.775], [2.231, 8.561, 20.742]]}, "structure_relaxed_in_r2scan": {"lattice_angstrom": [[4.174, 8.349, 0.0], [-8.349, 4.174, 0.0], [-1.391, -2.376, 36.55]], "species": ["O", "O", "O", "O", "O", "O", "O", "O", "O", "O", "O", "O", "Ir", "Ir", "Ir", "Ir", "Ir", "Ir", "O", "O", "O", "O", "O", "O", "O", "O", "O", "O", "O", "O", "P", "P", "P", "In", "In", "In", "In", "In", "O", "O", "P", "P", "P", "P", "P", "In", "In", "In", "In", "In", "P", "P", "P", "P", "P", "In", "In", "In", "In", "In", "P", "P", "P", "P", "P", "In", "In", "In", "In", "In", "P", "P", "P", "P", "P", "In", "In", "In", "In", "In", "P", "P", "P", "P", "P", "In", "In", "In", "In", "In", "P", "P", "P", "P", "P", "In", "In", "In", "In", "In", "P", "P", "P", "P", "P", "In", "In", "In", "In", "In", "O", "O", "O", "O", "O", "P", "O", "O", "O", "P", "O", "O", "P", "P", "O", "P", "O", "Ir", "In", "Ir", "Ir", "Ir", "Ir", "Ir", "O", "O", "O", "O", "O", "O", "O", "O", "O", "O", "O", "O", "Ir", "Ir", "Ir", "Ir", "Ir", "Ir", "O", "O", "O", "O", "O", "O", "O", "O", "O", "O", "O", "O", "Ir", "Ir", "Ir", "Ir", "Ir", "Ir", "O", "O", "O", "O", "O", "O", "O", "O", "O", "O", "O", "O", "Ir", "Ir", "Ir", "Ir", "Ir", "Ir"], "cartesian_positions_angstrom": [[-2.315, 2.501, -14.979], [-3.01, 8.044, -14.93], [0.477, 1.136, -14.936], [-0.239, 6.709, -14.92], [2.576, 5.311, -14.913], [-5.074, 3.905, -14.89], [0.15, 3.919, -14.566], [-3.358, 10.887, -14.546], [2.216, 8.072, -14.512], [-0.616, 9.426, -14.451], [-2.69, 5.25, -14.452], [-5.461, 6.686, -14.447], [1.2, 9.554, -13.678], [-0.861, 5.376, -13.657], [4.018, 8.166, -13.648], [1.879, 4.032, -13.629], [-1.628, 10.943, -13.605], [-3.638, 6.748, -13.568], [-1.118, 1.457, -12.792], [0.892, 5.545, -12.717], [-4.618, 8.385, -12.677], [-6.753, 4.104, -12.693], [-1.881, 6.695, -12.564], [-4.028, 2.574, -12.479], [-1.333, 3.958, -12.2], [-2.54, 9.765, -12.197], [0.942, 2.746, -12.183], [-4.889, 10.89, -12.172], [-4.193, 5.641, -11.956], [0.551, 8.504, -11.933], [-0.588, 2.63, -11.858], [-4.05, 9.578, -11.746], [0.251, 9.92, -11.194], [-6.082, 5.488, -11.197], [1.549, 6.595, -11.001], [-2.437, 5.554, -10.841], [-1.991, 10.198, -9.979], [-1.88, 1.983, -9.748], [-5.888, 7.178, -9.86], [-1.554, 7.101, -9.705], [2.118, 4.393, -9.23], [-6.33, 4.143, -9.014], [2.095, 8.039, -8.807], [-2.169, 4.205, -8.712], [-1.995, 8.161, -8.613], [0.094, 8.343, -7.211], [-4.314, 4.229, -7.384], [-4.303, 8.391, -7.472], [0.026, -0.034, -7.372], [0.129, 4.248, -7.52], [-4.178, 2.147, -5.884], [-4.231, 6.31, -5.922], [-4.145, 10.417, -5.902], [-0.001, 2.124, -5.972], [0.021, 6.206, -5.859], [2.087, 6.262, -4.428], [-2.087, 2.087, -4.428], [-2.087, 6.262, -4.428], [-2.087, 10.436, -4.428], [-6.262, 6.262, -4.428], [2.087, 8.349, -2.952], [-2.087, 4.174, -2.952], [-2.087, 8.349, -2.952], [-6.262, 4.174, -2.952], [2.087, 4.174, -2.952], [-4.174, 8.349, -1.476], [0.0, 0.0, -1.476], [0.0, 4.174, -1.476], [0.0, 8.349, -1.476], [-4.174, 4.174, -1.476], [-4.174, 10.436, 0.0], [0.0, 2.087, 0.0], [0.0, 6.262, 0.0], [-4.174, 2.087, 0.0], [-4.174, 6.262, 0.0], [-2.087, 6.262, 1.476], [-2.087, 10.436, 1.476], [-6.262, 6.262, 1.476], [2.087, 6.262, 1.476], [-2.087, 2.087, 1.476], [-2.087, 8.349, 2.952], [-6.262, 4.174, 2.952], [2.087, 4.174, 2.952], [2.087, 8.349, 2.952], [-2.087, 4.174, 2.952], [0.0, 4.174, 4.428], [0.0, 8.349, 4.428], [-4.174, 4.174, 4.428], [-4.174, 8.349, 4.428], [0.0, 0.0, 4.428], [0.013, 6.247, 5.87], [-4.194, 2.124, 5.907], [-4.117, 6.258, 5.932], [-4.206, 10.452, 5.964], [-0.102, 2.066, 5.878], [-6.318, 6.184, 7.223], [2.02, 6.279, 7.435], [-2.153, 2.158, 7.452], [-1.98, 6.17, 7.437], [-2.089, 10.543, 7.412], [-1.897, 8.393, 8.746], [1.914, 4.035, 8.737], [1.816, 8.389, 8.881], [-6.293, 4.307, 8.953], [-1.889, 4.158, 9.023], [-4.148, 7.976, 9.681], [-0.228, 0.15, 10.172], [-4.094, 4.333, 10.297], [-0.136, 8.508, 10.648], [0.313, 3.907, 10.763], [-3.25, 6.407, 10.916], [-0.729, 2.022, 11.141], [-0.212, 6.413, 11.204], [-4.297, 2.456, 11.309], [-4.176, 10.751, 10.822], [-4.22, 9.436, 11.595], [-2.874, 9.365, 12.367], [2.681, 8.424, 12.295], [-4.446, 5.186, 12.483], [-3.264, 6.241, 12.495], [-1.946, 5.13, 12.628], [-5.484, 9.482, 12.574], [-0.378, 5.829, 12.655], [-1.102, 1.573, 12.669], [-0.186, 9.0, 12.807], [-4.243, 2.271, 12.9], [-6.88, 4.223, 13.25], [1.077, 4.311, 13.361], [3.235, 7.031, 13.831], [-3.062, 7.938, 13.805], [-2.394, 2.924, 13.857], [0.644, 1.678, 13.969], [-5.138, 4.115, 14.083], [-0.488, 7.4, 14.204], [-0.256, 3.435, 14.621], [1.483, 7.419, 14.91], [-3.846, 10.081, 14.976], [-5.873, 5.874, 14.958], [-3.319, 4.399, 15.05], [-1.327, 8.882, 15.151], [1.968, 4.415, 15.274], [-0.21, 0.211, 15.296], [-2.919, 1.75, 15.466], [-3.572, 7.126, 15.494], [-0.862, 5.928, 15.5], [-5.73, 3.118, 15.624], [-2.631, 5.691, 16.36], [-0.55, 10.0, 16.43], [-5.372, 7.133, 16.307], [-3.34, 11.327, 16.38], [0.226, 4.429, 16.312], [2.2, 8.595, 16.33], [-4.391, 5.68, 17.269], [-2.302, 9.917, 17.35], [1.18, 2.903, 17.153], [3.217, 7.095, 17.204], [-1.56, 4.279, 17.22], [0.447, 8.506, 17.256], [-1.983, 7.048, 17.678], [-4.027, 2.94, 17.717], [-4.758, 8.48, 17.645], [-6.845, 4.312, 17.695], [0.824, 5.686, 17.693], [-1.244, 1.536, 17.648], [-2.981, 8.55, 18.558], [-5.05, 4.395, 18.575], [2.606, 5.789, 18.538], [0.531, 1.63, 18.522], [-0.189, 7.17, 18.547], [-2.238, 3.011, 18.549], [-3.255, 4.478, 19.436], [-1.195, 8.638, 19.442], [-6.057, 5.874, 19.426], [-3.963, 10.045, 19.438], [-0.466, 3.092, 19.421], [1.601, 7.266, 19.412], [-3.63, 7.24, 19.861], [-5.704, 3.093, 19.896], [1.947, 4.465, 19.854], [-0.122, 0.306, 19.845], [-0.838, 5.868, 19.868], [-2.923, 1.703, 19.852], [-2.622, 5.785, 20.753], [-0.537, 9.96, 20.747], [-5.402, 7.16, 20.739], [-3.303, 11.357, 20.764], [0.165, 4.396, 20.745], [2.263, 8.569, 20.711]]}}, {"contact_face": "(100)", "contact_strains_percent": [-1.0, -7.0], "area_angstrom2": 104.6, "formula": "In48Ir48O115P51", "electron_barrier_eV": 0.34, "hole_barrier_eV": 0.99, "interface_energy_J_per_m2": -1.82, "rough_electron_barriers_at_the_semiconductors_upper_and_lower_faces_from_the_field_in_its_middle_eV": [0.62, 0.07], "k_mesh": [4, 2, 1], "largest_force_eV_per_angstrom": 0.053, "relaxation_settled": true, "thickest_mixed_layer_angstrom": 3.0, "contact_atoms": 163, "contact_atoms_over_3.6_angstrom_from_the_semiconductors": 103, "structure_from_the_learned_potential": {"lattice_angstrom": [[8.349, 0.0, 0.0], [0.0, 12.523, 0.0], [-2.94, -1.987, 39.609]], "species": ["O", "O", "O", "O", "O", "O", "O", "O", "O", "O", "O", "O", "O", "O", "O", "O", "Ir", "Ir", "Ir", "Ir", "Ir", "Ir", "Ir", "Ir", "O", "O", "O", "O", "O", "O", "O", "O", "O", "O", "O", "O", "P", "O", "P", "O", "P", "O", "O", "In", "In", "In", "In", "In", "In", "O", "P", "P", "P", "P", "P", "P", "O", "In", "In", "In", "In", "In", "In", "P", "P", "P", "P", "P", "P", "In", "In", "In", "In", "In", "In", "P", "P", "P", "P", "P", "P", "In", "In", "In", "In", "In", "In", "P", "P", "P", "P", "P", "P", "In", "In", "In", "In", "In", "In", "P", "P", "P", "P", "P", "P", "In", "In", "In", "In", "In", "In", "P", "P", "P", "P", "P", "P", "In", "In", "In", "In", "In", "In", "P", "P", "P", "P", "P", "P", "In", "In", "In", "In", "O", "In", "In", "P", "P", "P", "P", "P", "P", "O", "O", "O", "O", "O", "O", "O", "O", "O", "O", "O", "O", "O", "O", "O", "O", "Ir", "Ir", "Ir", "Ir", "Ir", "Ir", "Ir", "Ir", "O", "O", "O", "O", "O", "O", "O", "O", "O", "O", "O", "O", "O", "O", "O", "O", "Ir", "Ir", "Ir", "Ir", "Ir", "Ir", "Ir", "Ir", "O", "O", "O", "O", "O", "O", "O", "O", "O", "O", "O", "O", "O", "O", "O", "O", "Ir", "Ir", "Ir", "Ir", "Ir", "Ir", "Ir", "Ir", "O", "O", "O", "O", "O", "O", "O", "O", "O", "O", "O", "O", "O", "O", "O", "O", "Ir", "Ir", "Ir", "Ir", "Ir", "Ir", "Ir", "Ir", "O", "O", "O", "O", "O", "O", "O", "O", "O", "O", "O", "O", "O", "O", "O", "O", "Ir", "Ir", "Ir", "Ir", "Ir", "Ir", "Ir", "Ir"], "cartesian_positions_angstrom": [[1.405, 6.175, -15.297], [5.624, 9.271, -15.264], [5.561, 12.445, -15.191], [1.374, 9.261, -15.239], [5.65, 6.182, -15.231], [1.433, -0.067, -15.184], [1.435, 3.017, -15.178], [5.648, 3.013, -15.174], [3.503, 4.591, -14.604], [7.598, 10.878, -14.537], [3.393, 10.835, -14.527], [3.528, 7.755, -14.531], [7.673, 4.588, -14.44], [3.541, 1.459, -14.411], [7.728, 1.455, -14.378], [7.711, 7.733, -14.434], [2.609, 6.151, -13.823], [6.738, -0.079, -13.652], [2.531, 9.228, -13.7], [6.72, 9.277, -13.683], [2.649, 3.086, -13.65], [2.587, 12.427, -13.614], [6.773, 6.202, -13.606], [6.821, 2.986, -13.556], [1.429, 10.817, -12.939], [5.597, 10.849, -12.968], [1.615, 4.673, -12.94], [5.705, 4.618, -12.88], [1.7, 7.578, -12.872], [5.909, 7.739, -12.817], [5.85, 1.464, -12.673], [1.862, 1.55, -12.655], [3.7, 6.023, -12.125], [7.952, 12.286, -11.976], [3.69, 9.411, -12.02], [3.796, 3.407, -11.872], [0.367, 10.957, -11.764], [7.747, 9.727, -11.831], [4.532, 10.678, -11.804], [3.672, 11.971, -11.788], [4.558, 4.77, -11.756], [7.668, 6.064, -11.786], [7.828, 2.912, -11.709], [1.323, 6.062, -11.244], [1.416, 2.433, -10.829], [6.39, 1.809, -10.63], [6.293, 5.952, -10.23], [2.12, 10.914, -9.953], [6.254, 10.146, -10.059], [1.049, 7.858, -10.184], [1.857, 8.527, -9.059], [1.878, 4.39, -9.214], [6.348, 12.431, -8.905], [6.438, 8.064, -8.767], [6.246, 3.835, -8.845], [2.081, 0.585, -8.866], [3.188, 7.778, -8.805], [4.21, 12.656, -7.447], [4.045, 4.143, -7.595], [4.483, 8.25, -7.187], [0.053, 12.63, -7.37], [-0.015, 4.144, -7.454], [0.108, 8.34, -7.21], [4.162, 2.154, -5.923], [4.167, 6.126, -5.902], [4.164, 10.476, -5.99], [0.011, 2.136, -5.87], [0.01, 6.195, -5.891], [0.003, 10.509, -5.902], [6.262, 10.436, -4.428], [6.262, 2.087, -4.428], [6.262, 6.262, -4.428], [2.087, 10.436, -4.428], [2.087, 2.087, -4.428], [2.087, 6.262, -4.428], [6.262, 0.0, -2.952], [6.262, 4.174, -2.952], [6.262, 8.349, -2.952], [2.087, 0.0, -2.952], [2.087, 4.174, -2.952], [2.087, 8.349, -2.952], [0.0, 8.349, -1.476], [0.0, 12.524, -1.476], [0.0, 4.174, -1.476], [4.174, 8.349, -1.476], [4.174, 12.524, -1.476], [4.174, 4.174, -1.476], [0.0, 10.436, 0.0], [0.0, 2.087, 0.0], [0.0, 6.262, 0.0], [4.174, 10.436, 0.0], [4.174, 2.087, 0.0], [4.174, 6.262, 0.0], [2.087, 6.262, 1.476], [2.087, 10.436, 1.476], [2.087, 2.087, 1.476], [6.262, 6.262, 1.476], [6.262, 10.436, 1.476], [6.262, 2.087, 1.476], [2.087, 8.349, 2.952], [2.087, 0.0, 2.952], [2.087, 4.174, 2.952], [6.262, 8.349, 2.952], [6.262, 0.0, 2.952], [6.262, 4.174, 2.952], [4.174, 4.174, 4.428], [4.174, 8.349, 4.428], [4.174, 12.524, 4.428], [0.0, 4.174, 4.428], [0.0, 8.349, 4.428], [0.0, 0.0, 4.428], [4.209, 6.241, 5.924], [4.079, 10.436, 5.86], [4.201, 2.106, 5.923], [0.034, 6.246, 5.94], [-0.095, 10.436, 5.863], [0.024, 2.102, 5.939], [6.273, 2.247, 7.441], [6.284, 6.102, 7.437], [6.157, 10.441, 7.29], [2.121, 2.254, 7.435], [2.132, 6.099, 7.438], [1.982, 10.434, 7.293], [1.91, 12.536, 8.712], [1.936, 8.335, 8.72], [6.048, 8.35, 8.723], [6.02, 12.522, 8.733], [2.748, 4.174, 9.019], [6.914, 4.174, 9.017], [8.138, 8.308, 10.068], [8.114, 0.042, 10.069], [3.96, 8.44, 10.185], [3.917, 12.471, 10.192], [-0.016, 10.437, 10.775], [1.152, 4.175, 10.976], [5.327, 4.183, 10.977], [4.191, 6.477, 11.839], [4.197, 1.894, 11.842], [0.026, 1.891, 11.84], [0.022, 6.461, 11.844], [3.648, 10.415, 12.094], [7.788, 10.436, 12.23], [2.83, 11.725, 12.331], [2.88, 5.828, 12.361], [7.05, 5.827, 12.36], [2.886, 2.544, 12.367], [7.06, 2.528, 12.367], [2.821, 9.119, 12.363], [7.022, 9.118, 12.366], [7.02, 11.753, 12.365], [0.778, 1.184, 13.065], [4.939, 1.191, 13.076], [0.762, 7.165, 13.076], [4.938, 7.162, 13.08], [4.8, 10.434, 13.183], [5.11, 4.176, 13.22], [0.933, 4.174, 13.222], [0.601, 10.436, 13.253], [5.849, 12.012, 14.068], [5.85, 8.864, 14.07], [1.697, 12.007, 14.074], [1.691, 8.866, 14.084], [1.808, 2.634, 14.1], [1.805, 5.72, 14.101], [5.979, 5.72, 14.103], [5.981, 2.634, 14.103], [2.647, 1.006, 14.899], [2.644, 7.345, 14.904], [6.811, 1.002, 14.904], [6.81, 7.349, 14.907], [6.716, 10.438, 14.91], [2.549, 10.436, 14.924], [2.7, 4.177, 14.95], [6.877, 4.177, 14.947], [0.592, 5.74, 15.633], [0.593, 2.612, 15.63], [4.767, 2.614, 15.633], [4.766, 5.738, 15.634], [4.697, 12.014, 15.621], [4.696, 8.862, 15.622], [0.535, 12.015, 15.629], [0.527, 8.861, 15.634], [8.014, 1.04, 16.449], [3.838, 1.042, 16.45], [8.053, 4.175, 16.468], [3.877, 4.175, 16.471], [8.009, 7.311, 16.451], [3.836, 7.31, 16.45], [7.987, 10.438, 16.45], [3.811, 10.438, 16.45], [7.147, 2.611, 17.294], [2.968, 2.611, 17.297], [7.145, 5.737, 17.295], [2.969, 5.738, 17.297], [7.111, 8.873, 17.288], [2.938, 8.872, 17.29], [7.114, 12.003, 17.288], [2.94, 12.003, 17.292], [0.867, 1.05, 17.99], [5.046, 1.048, 17.987], [0.886, 4.172, 18.002], [5.067, 4.172, 18.0], [0.861, 7.302, 17.99], [5.042, 7.302, 17.986], [0.849, 10.44, 17.981], [5.029, 10.439, 17.975], [1.763, 2.608, 18.834], [5.943, 2.606, 18.83], [1.757, 5.743, 18.83], [5.938, 5.744, 18.829], [1.737, 8.875, 18.828], [5.914, 8.877, 18.826], [1.741, 12.005, 18.831], [5.919, 12.002, 18.829], [6.81, 1.036, 19.678], [2.64, 1.037, 19.67], [6.813, 4.174, 19.676], [2.645, 4.176, 19.662], [6.8, 7.316, 19.669], [2.625, 7.314, 19.666], [6.799, 10.437, 19.671], [2.619, 10.438, 19.675], [0.552, 2.605, 20.37], [4.734, 2.598, 20.356], [0.542, 5.739, 20.363], [4.721, 5.751, 20.353], [0.536, 8.877, 20.367], [4.71, 8.883, 20.361], [0.54, 12.003, 20.371], [4.716, 11.992, 20.363], [8.014, 1.043, 21.218], [3.849, 1.034, 21.205], [8.013, 4.169, 21.209], [3.853, 4.17, 21.184], [8.002, 7.309, 21.2], [3.831, 7.317, 21.193], [8.002, 10.441, 21.212], [3.828, 10.441, 21.212], [7.119, 2.601, 22.048], [2.995, 2.604, 22.027], [7.103, 5.74, 22.02], [2.967, 5.734, 22.01], [7.128, 8.874, 22.051], [2.945, 8.879, 22.05], [7.114, 12.006, 22.055], [2.941, 12.005, 22.048], [0.891, 1.049, 22.746], [5.026, 1.027, 22.767], [0.895, 4.161, 22.729], [5.022, 4.156, 22.735], [0.868, 7.305, 22.726], [5.019, 7.327, 22.735], [0.847, 10.448, 22.76], [5.031, 10.45, 22.758], [1.818, 2.603, 23.559], [5.907, 2.595, 23.594], [1.783, 5.742, 23.543], [5.894, 5.742, 23.55], [1.731, 8.876, 23.582], [5.916, 8.884, 23.583], [1.757, 12.009, 23.607], [5.932, 12.007, 23.616]]}, "structure_relaxed_in_r2scan": {"lattice_angstrom": [[8.349, 0.0, 0.0], [0.0, 12.523, 0.0], [-2.929, -1.988, 39.617]], "species": ["O", "O", "O", "O", "O", "O", "O", "O", "O", "O", "O", "O", "O", "O", "O", "O", "Ir", "Ir", "Ir", "Ir", "Ir", "Ir", "Ir", "Ir", "O", "O", "O", "O", "O", "O", "O", "O", "O", "O", "O", "O", "P", "O", "P", "O", "P", "O", "O", "In", "In", "In", "In", "In", "In", "O", "P", "P", "P", "P", "P", "P", "O", "In", "In", "In", "In", "In", "In", "P", "P", "P", "P", "P", "P", "In", "In", "In", "In", "In", "In", "P", "P", "P", "P", "P", "P", "In", "In", "In", "In", "In", "In", "P", "P", "P", "P", "P", "P", "In", "In", "In", "In", "In", "In", "P", "P", "P", "P", "P", "P", "In", "In", "In", "In", "In", "In", "P", "P", "P", "P", "P", "P", "In", "In", "In", "In", "In", "In", "P", "P", "P", "P", "P", "P", "In", "In", "In", "In", "O", "In", "In", "P", "P", "P", "P", "P", "P", "O", "O", "O", "O", "O", "O", "O", "O", "O", "O", "O", "O", "O", "O", "O", "O", "Ir", "Ir", "Ir", "Ir", "Ir", "Ir", "Ir", "Ir", "O", "O", "O", "O", "O", "O", "O", "O", "O", "O", "O", "O", "O", "O", "O", "O", "Ir", "Ir", "Ir", "Ir", "Ir", "Ir", "Ir", "Ir", "O", "O", "O", "O", "O", "O", "O", "O", "O", "O", "O", "O", "O", "O", "O", "O", "Ir", "Ir", "Ir", "Ir", "Ir", "Ir", "Ir", "Ir", "O", "O", "O", "O", "O", "O", "O", "O", "O", "O", "O", "O", "O", "O", "O", "O", "Ir", "Ir", "Ir", "Ir", "Ir", "Ir", "Ir", "Ir", "O", "O", "O", "O", "O", "O", "O", "O", "O", "O", "O", "O", "O", "O", "O", "O", "Ir", "Ir", "Ir", "Ir", "Ir", "Ir", "Ir", "Ir"], "cartesian_positions_angstrom": [[1.387, 6.174, -15.288], [5.6, 9.268, -15.271], [5.546, 12.445, -15.192], [1.363, 9.267, -15.255], [5.634, 6.184, -15.245], [1.405, -0.07, -15.181], [1.412, 3.017, -15.16], [5.616, 3.022, -15.174], [3.479, 4.593, -14.591], [7.583, 10.867, -14.537], [3.374, 10.839, -14.543], [3.508, 7.749, -14.555], [7.652, 4.601, -14.431], [3.535, 1.452, -14.423], [7.727, 1.455, -14.371], [7.716, 7.736, -14.446], [2.609, 6.154, -13.812], [6.733, -0.086, -13.656], [2.534, 9.236, -13.716], [6.721, 9.276, -13.696], [2.66, 3.07, -13.643], [2.59, 12.421, -13.621], [6.772, 6.207, -13.622], [6.806, 2.993, -13.569], [1.44, 10.819, -12.95], [5.594, 10.84, -13.002], [1.643, 4.654, -12.918], [5.686, 4.625, -12.924], [1.714, 7.612, -12.885], [5.912, 7.746, -12.84], [5.835, 1.452, -12.703], [1.864, 1.529, -12.656], [3.707, 6.029, -12.115], [7.952, 12.264, -11.974], [3.698, 9.412, -12.043], [3.84, 3.421, -11.838], [0.381, 10.943, -11.772], [7.764, 9.711, -11.853], [4.547, 10.674, -11.824], [3.7, 11.975, -11.81], [4.588, 4.791, -11.769], [7.678, 6.067, -11.785], [7.806, 2.925, -11.713], [1.328, 6.076, -11.261], [1.378, 2.468, -10.882], [6.346, 1.823, -10.676], [6.311, 5.918, -10.228], [2.101, 10.914, -9.92], [6.229, 10.167, -10.039], [1.095, 7.845, -10.163], [1.904, 8.512, -9.051], [1.865, 4.383, -9.224], [6.344, 12.458, -8.907], [6.473, 8.058, -8.782], [6.247, 3.807, -8.832], [2.087, 0.612, -8.883], [3.241, 7.79, -8.812], [4.204, 12.656, -7.442], [4.024, 4.15, -7.626], [4.523, 8.253, -7.192], [0.065, 12.636, -7.381], [0.004, 4.135, -7.454], [0.133, 8.347, -7.215], [4.158, 2.169, -5.925], [4.167, 6.128, -5.911], [4.163, 10.475, -5.99], [0.011, 2.133, -5.865], [0.009, 6.196, -5.895], [-0.001, 10.516, -5.908], [6.262, 10.436, -4.428], [6.262, 2.087, -4.428], [6.262, 6.262, -4.428], [2.087, 10.436, -4.428], [2.087, 2.087, -4.428], [2.087, 6.262, -4.428], [6.262, 0.0, -2.952], [6.262, 4.174, -2.952], [6.262, 8.349, -2.952], [2.087, 0.0, -2.952], [2.087, 4.174, -2.952], [2.087, 8.349, -2.952], [0.0, 8.349, -1.476], [0.0, 12.524, -1.476], [0.0, 4.174, -1.476], [4.174, 8.349, -1.476], [4.174, 12.524, -1.476], [4.174, 4.174, -1.476], [0.0, 10.436, 0.0], [0.0, 2.087, 0.0], [0.0, 6.262, 0.0], [4.174, 10.436, 0.0], [4.174, 2.087, 0.0], [4.174, 6.262, 0.0], [2.087, 6.262, 1.476], [2.087, 10.436, 1.476], [2.087, 2.087, 1.476], [6.262, 6.262, 1.476], [6.262, 10.436, 1.476], [6.262, 2.087, 1.476], [2.087, 8.349, 2.952], [2.087, 0.0, 2.952], [2.087, 4.174, 2.952], [6.262, 8.349, 2.952], [6.262, 0.0, 2.952], [6.262, 4.174, 2.952], [4.174, 4.174, 4.428], [4.174, 8.349, 4.428], [4.174, 12.524, 4.428], [0.0, 4.174, 4.428], [0.0, 8.349, 4.428], [0.0, 0.0, 4.428], [4.226, 6.241, 5.917], [4.097, 10.436, 5.846], [4.221, 2.108, 5.917], [0.05, 6.246, 5.934], [-0.083, 10.436, 5.85], [0.043, 2.103, 5.934], [6.299, 2.256, 7.447], [6.306, 6.092, 7.444], [6.174, 10.438, 7.283], [2.15, 2.265, 7.44], [2.158, 6.087, 7.442], [2.001, 10.435, 7.272], [1.927, 12.532, 8.698], [1.949, 8.342, 8.703], [6.07, 8.352, 8.723], [6.051, 12.521, 8.728], [2.765, 4.174, 9.05], [6.935, 4.174, 9.045], [8.164, 8.298, 10.079], [8.146, 0.054, 10.083], [3.966, 8.391, 10.184], [3.937, 12.516, 10.182], [0.009, 10.437, 10.813], [1.09, 4.176, 10.974], [5.269, 4.181, 10.97], [4.219, 6.473, 11.858], [4.221, 1.89, 11.86], [0.049, 1.886, 11.85], [0.048, 6.466, 11.85], [3.645, 10.422, 12.123], [7.788, 10.436, 12.253], [2.818, 11.721, 12.368], [2.922, 5.796, 12.388], [7.087, 5.81, 12.38], [2.926, 2.568, 12.394], [7.091, 2.545, 12.386], [2.812, 9.133, 12.391], [7.013, 9.127, 12.396], [7.012, 11.746, 12.394], [0.782, 1.178, 13.099], [4.939, 1.182, 13.116], [0.773, 7.172, 13.105], [4.938, 7.171, 13.119], [4.771, 10.435, 13.254], [5.137, 4.176, 13.256], [0.956, 4.175, 13.264], [0.602, 10.437, 13.284], [5.832, 12.003, 14.077], [5.832, 8.871, 14.078], [1.682, 12.003, 14.076], [1.675, 8.87, 14.084], [1.812, 2.631, 14.105], [1.811, 5.72, 14.104], [5.987, 5.721, 14.105], [5.986, 2.63, 14.106], [2.635, 1.005, 14.896], [2.63, 7.346, 14.898], [6.8, 1.0, 14.901], [6.798, 7.35, 14.901], [6.704, 10.437, 14.917], [2.526, 10.437, 14.937], [2.711, 4.176, 14.945], [6.892, 4.176, 14.937], [0.58, 5.74, 15.63], [0.581, 2.61, 15.632], [4.756, 2.614, 15.634], [4.756, 5.736, 15.633], [4.669, 12.014, 15.626], [4.666, 8.861, 15.624], [0.506, 12.016, 15.628], [0.5, 8.859, 15.632], [7.995, 1.04, 16.448], [3.82, 1.042, 16.452], [8.042, 4.174, 16.47], [3.865, 4.175, 16.474], [7.99, 7.31, 16.448], [3.818, 7.308, 16.449], [7.971, 10.439, 16.456], [3.795, 10.438, 16.459], [7.146, 2.614, 17.306], [2.968, 2.614, 17.31], [7.144, 5.735, 17.304], [2.968, 5.737, 17.308], [7.109, 8.869, 17.3], [2.937, 8.867, 17.304], [7.112, 12.008, 17.302], [2.939, 12.007, 17.308], [0.862, 1.05, 17.986], [5.04, 1.05, 17.984], [0.882, 4.172, 17.997], [5.062, 4.173, 17.995], [0.857, 7.302, 17.982], [5.036, 7.302, 17.98], [0.851, 10.44, 17.977], [5.029, 10.44, 17.972], [1.746, 2.607, 18.839], [5.926, 2.607, 18.834], [1.741, 5.74, 18.833], [5.921, 5.742, 18.831], [1.723, 8.874, 18.83], [5.899, 8.874, 18.828], [1.724, 12.004, 18.838], [5.902, 12.002, 18.834], [6.783, 1.036, 19.694], [2.614, 1.036, 19.689], [6.787, 4.175, 19.687], [2.619, 4.175, 19.676], [6.774, 7.315, 19.678], [2.598, 7.314, 19.678], [6.774, 10.437, 19.682], [2.598, 10.438, 19.686], [0.522, 2.603, 20.368], [4.709, 2.598, 20.356], [0.517, 5.739, 20.36], [4.698, 5.75, 20.352], [0.509, 8.879, 20.36], [4.687, 8.882, 20.359], [0.512, 12.004, 20.371], [4.697, 11.994, 20.37], [7.998, 1.044, 21.23], [3.837, 1.037, 21.218], [7.996, 4.168, 21.213], [3.837, 4.17, 21.192], [7.99, 7.309, 21.203], [3.818, 7.315, 21.198], [7.988, 10.442, 21.22], [3.818, 10.441, 21.22], [7.114, 2.603, 22.069], [2.98, 2.607, 22.042], [7.107, 5.739, 22.037], [2.961, 5.733, 22.026], [7.123, 8.875, 22.06], [2.946, 8.877, 22.061], [7.115, 12.007, 22.084], [2.944, 12.007, 22.072], [0.886, 1.046, 22.751], [5.028, 1.033, 22.778], [0.889, 4.16, 22.722], [5.025, 4.157, 22.735], [0.87, 7.308, 22.72], [5.026, 7.323, 22.728], [0.856, 10.449, 22.755], [5.034, 10.45, 22.761], [1.796, 2.603, 23.574], [5.895, 2.599, 23.617], [1.769, 5.738, 23.546], [5.89, 5.739, 23.556], [1.726, 8.875, 23.589], [5.907, 8.882, 23.59], [1.746, 12.007, 23.618], [5.918, 12.006, 23.632]]}}, {"contact_face": "(100)", "contact_strains_percent": [-1.3, -6.6], "area_angstrom2": 52.3, "formula": "In24Ir24O59P25", "electron_barrier_eV": 0.55, "hole_barrier_eV": 0.78, "interface_energy_J_per_m2": -2.6, "rough_electron_barriers_at_the_semiconductors_upper_and_lower_faces_from_the_field_in_its_middle_eV": [1.39, -0.29], "k_mesh": [6, 4, 1], "largest_force_eV_per_angstrom": 0.058, "relaxation_settled": true, "thickest_mixed_layer_angstrom": 1.7, "contact_atoms": 83, "contact_atoms_over_3.6_angstrom_from_the_semiconductors": 52, "structure_from_the_learned_potential": {"lattice_angstrom": [[4.174, 4.174, 0.0], [-8.349, 4.174, 0.0], [2.885, -2.147, 39.316]], "species": ["O", "O", "O", "O", "O", "O", "O", "O", "Ir", "Ir", "Ir", "Ir", "O", "O", "O", "O", "O", "O", "O", "P", "P", "O", "In", "O", "In", "In", "P", "P", "P", "In", "In", "In", "P", "P", "P", "In", "In", "In", "P", "P", "P", "In", "In", "In", "P", "P", "P", "In", "In", "In", "P", "P", "P", "In", "In", "In", "P", "P", "P", "In", "In", "In", "P", "P", "P", "In", "O", "In", "O", "In", "P", "P", "O", "O", "O", "O", "O", "O", "O", "O", "Ir", "Ir", "Ir", "Ir", "O", "O", "O", "O", "O", "O", "O", "O", "Ir", "Ir", "Ir", "Ir", "O", "O", "O", "O", "O", "O", "O", "O", "Ir", "Ir", "Ir", "Ir", "O", "O", "O", "O", "O", "O", "O", "O", "Ir", "Ir", "Ir", "Ir", "O", "O", "O", "O", "O", "O", "O", "O", "Ir", "Ir", "Ir", "Ir"], "cartesian_positions_angstrom": [[1.785, 4.808, -15.278], [-0.338, 2.677, -15.27], [-3.421, 5.798, -15.178], [-5.494, 3.71, -15.217], [2.28, 2.196, -14.755], [-2.922, 3.203, -14.639], [-8.085, 4.214, -14.636], [-0.815, 5.282, -14.626], [2.706, 3.893, -13.848], [0.595, 1.774, -13.83], [-4.635, 2.813, -13.734], [-2.492, 4.886, -13.704], [0.845, 3.658, -13.0], [-1.099, 1.357, -12.766], [-2.078, 6.536, -12.607], [-4.213, 4.508, -12.551], [-4.783, 7.012, -12.376], [-6.644, 5.151, -12.332], [-1.509, 3.934, -12.129], [-5.218, 5.603, -11.938], [-0.008, 4.056, -11.78], [0.307, 5.527, -11.419], [-1.761, 1.883, -10.789], [0.23, 3.003, -10.681], [-2.062, 6.252, -10.522], [-6.155, 6.265, -9.704], [-2.182, 4.077, -9.077], [2.216, 4.376, -8.771], [-6.331, 3.976, -8.755], [-4.121, 4.111, -7.415], [4.188, 4.169, -7.193], [-0.091, 4.237, -7.518], [-4.189, 6.182, -5.899], [0.02, 2.181, -5.932], [-4.176, 2.06, -5.926], [-2.087, 2.087, -4.428], [-2.087, 6.262, -4.428], [-6.262, 6.262, -4.428], [-2.087, 4.174, -2.952], [-6.262, 4.174, -2.952], [2.087, 4.174, -2.952], [4.174, 4.174, -1.476], [0.0, 4.174, -1.476], [-4.174, 4.174, -1.476], [0.0, 2.087, 0.0], [-4.174, 2.087, 0.0], [-4.174, 6.262, 0.0], [-2.087, 6.262, 1.476], [2.087, 2.087, 1.476], [-2.087, 2.087, 1.476], [-6.262, 4.174, 2.952], [2.087, 4.174, 2.952], [-2.087, 4.174, 2.952], [0.0, 4.174, 4.428], [-4.174, 4.174, 4.428], [0.0, 0.0, 4.428], [-4.202, 2.094, 5.894], [-4.174, 6.253, 5.875], [0.035, 2.086, 5.886], [2.119, 1.952, 7.401], [-2.077, 2.203, 7.355], [-2.12, 6.285, 7.421], [2.155, 4.15, 8.62], [-2.416, 4.211, 8.827], [-6.421, 4.137, 9.022], [-0.108, 4.53, 9.612], [-3.65, 2.214, 10.025], [3.871, 4.286, 10.433], [0.275, 2.278, 10.522], [-4.675, 3.689, 10.888], [-2.727, 5.928, 11.72], [0.124, 2.747, 11.974], [-4.286, 5.608, 11.99], [0.47, 4.241, 12.075], [-2.447, 7.453, 12.147], [-1.312, 2.401, 12.334], [3.417, 3.966, 12.582], [1.174, 1.923, 12.796], [-3.986, 2.913, 12.853], [-2.028, 5.099, 12.923], [-5.314, 6.43, 13.655], [-0.19, 5.365, 13.744], [-7.469, 4.281, 13.722], [-2.31, 3.278, 13.811], [-3.629, 6.748, 14.584], [-2.627, 1.528, 14.596], [-5.75, 4.72, 14.604], [-0.56, 3.647, 14.656], [2.097, 3.116, 15.175], [-0.015, 1.031, 15.201], [-1.033, 6.264, 15.248], [-3.171, 4.175, 15.27], [-4.872, 3.818, 16.104], [0.378, 2.735, 16.083], [-2.768, 5.889, 16.108], [2.456, 4.825, 16.078], [-4.482, 5.522, 16.983], [0.742, 4.454, 16.971], [-6.583, 3.433, 16.974], [-1.347, 2.373, 16.965], [-3.97, 2.906, 17.584], [1.273, 1.843, 17.57], [-1.878, 4.994, 17.588], [3.347, 3.941, 17.576], [-2.244, 3.272, 18.454], [-5.373, 6.405, 18.465], [-0.156, 5.359, 18.454], [-7.463, 4.317, 18.465], [-5.75, 4.692, 19.351], [-0.53, 3.643, 19.328], [-3.665, 6.782, 19.356], [-2.616, 1.558, 19.328], [-3.134, 4.164, 19.949], [2.071, 3.132, 19.931], [-1.049, 6.253, 19.944], [-0.012, 1.04, 19.941], [-4.848, 3.79, 20.83], [0.364, 2.754, 20.812], [-2.761, 5.881, 20.83], [2.448, 4.84, 20.813], [-4.479, 5.508, 21.709], [0.74, 4.46, 21.699], [-6.572, 3.43, 21.704], [-1.326, 2.36, 21.714], [-3.934, 2.872, 22.299], [1.253, 1.873, 22.293], [-1.85, 4.972, 22.298], [3.328, 3.949, 22.293], [-2.22, 3.263, 23.192], [-5.39, 6.419, 23.177], [-0.139, 5.337, 23.205], [-7.493, 4.348, 23.172]]}, "structure_relaxed_in_r2scan": {"lattice_angstrom": [[4.174, 4.174, 0.0], [-8.349, 4.174, 0.0], [2.782, -2.059, 39.31]], "species": ["O", "O", "O", "O", "O", "O", "O", "O", "Ir", "Ir", "Ir", "Ir", "O", "O", "O", "O", "O", "O", "O", "P", "P", "O", "In", "O", "In", "In", "P", "P", "P", "In", "In", "In", "P", "P", "P", "In", "In", "In", "P", "P", "P", "In", "In", "In", "P", "P", "P", "In", "In", "In", "P", "P", "P", "In", "In", "In", "P", "P", "P", "In", "In", "In", "P", "P", "P", "In", "O", "In", "O", "In", "P", "P", "O", "O", "O", "O", "O", "O", "O", "O", "Ir", "Ir", "Ir", "Ir", "O", "O", "O", "O", "O", "O", "O", "O", "Ir", "Ir", "Ir", "Ir", "O", "O", "O", "O", "O", "O", "O", "O", "Ir", "Ir", "Ir", "Ir", "O", "O", "O", "O", "O", "O", "O", "O", "Ir", "Ir", "Ir", "Ir", "O", "O", "O", "O", "O", "O", "O", "O", "Ir", "Ir", "Ir", "Ir"], "cartesian_positions_angstrom": [[1.944, 4.68, -15.214], [-0.177, 2.539, -15.204], [-3.296, 5.702, -15.174], [-5.343, 3.599, -15.151], [2.437, 2.085, -14.638], [-2.789, 3.085, -14.588], [-7.903, 4.082, -14.484], [-0.672, 5.159, -14.547], [2.853, 3.791, -13.74], [0.749, 1.675, -13.709], [-4.496, 2.686, -13.64], [-2.404, 4.808, -13.714], [0.958, 3.574, -12.978], [-0.954, 1.277, -12.664], [-2.053, 6.506, -12.674], [-4.18, 4.51, -12.659], [-4.699, 6.995, -12.152], [-6.532, 5.184, -12.046], [-1.427, 3.914, -12.153], [-5.029, 5.52, -11.787], [0.073, 4.107, -11.849], [0.407, 5.612, -11.678], [-1.756, 1.994, -10.803], [0.266, 3.178, -10.639], [-2.388, 6.33, -10.606], [-6.277, 6.321, -9.693], [-2.217, 4.137, -9.118], [2.196, 4.449, -8.785], [-6.41, 4.009, -8.782], [-4.166, 4.123, -7.456], [4.144, 4.201, -7.176], [-0.128, 4.276, -7.546], [-4.197, 6.191, -5.914], [0.012, 2.22, -5.937], [-4.188, 2.085, -5.938], [-2.087, 2.087, -4.428], [-2.087, 6.262, -4.428], [-6.262, 6.262, -4.428], [-2.087, 4.174, -2.952], [-6.262, 4.174, -2.952], [2.087, 4.174, -2.952], [4.174, 4.174, -1.476], [0.0, 4.174, -1.476], [-4.174, 4.174, -1.476], [0.0, 2.087, 0.0], [-4.174, 2.087, 0.0], [-4.174, 6.262, 0.0], [-2.087, 6.262, 1.476], [2.087, 2.087, 1.476], [-2.087, 2.087, 1.476], [-6.262, 4.174, 2.952], [2.087, 4.174, 2.952], [-2.087, 4.174, 2.952], [0.0, 4.174, 4.428], [-4.174, 4.174, 4.428], [0.0, 0.0, 4.428], [-4.237, 2.09, 5.893], [-4.206, 6.256, 5.871], [0.015, 2.092, 5.878], [2.088, 1.975, 7.395], [-2.099, 2.206, 7.317], [-2.167, 6.279, 7.416], [2.123, 4.173, 8.632], [-2.445, 4.196, 8.814], [-6.488, 4.155, 8.993], [-0.145, 4.513, 9.611], [-3.71, 2.104, 10.31], [3.838, 4.31, 10.463], [0.297, 2.295, 10.545], [-4.664, 3.776, 10.754], [-2.662, 5.916, 11.749], [0.18, 2.74, 12.006], [-4.233, 5.591, 12.022], [0.537, 4.218, 12.151], [-2.383, 7.441, 12.17], [-1.246, 2.372, 12.389], [3.471, 3.919, 12.646], [1.234, 1.886, 12.794], [-3.915, 2.88, 12.91], [-1.993, 5.103, 12.988], [-5.282, 6.393, 13.676], [-0.148, 5.361, 13.774], [-7.414, 4.271, 13.738], [-2.275, 3.269, 13.834], [-3.602, 6.744, 14.599], [-2.583, 1.514, 14.616], [-5.715, 4.705, 14.645], [-0.551, 3.666, 14.685], [2.112, 3.108, 15.178], [0.018, 1.031, 15.2], [-0.997, 6.262, 15.283], [-3.145, 4.168, 15.291], [-4.849, 3.818, 16.136], [0.396, 2.736, 16.098], [-2.748, 5.891, 16.132], [2.484, 4.818, 16.096], [-4.461, 5.523, 17.022], [0.776, 4.447, 17.007], [-6.557, 3.428, 17.014], [-1.32, 2.362, 17.003], [-3.948, 2.908, 17.616], [1.289, 1.847, 17.599], [-1.846, 4.984, 17.611], [3.371, 3.94, 17.598], [-2.222, 3.268, 18.489], [-5.359, 6.408, 18.503], [-0.134, 5.355, 18.49], [-7.448, 4.319, 18.502], [-5.736, 4.696, 19.396], [-0.514, 3.642, 19.381], [-3.652, 6.783, 19.398], [-2.604, 1.565, 19.383], [-3.118, 4.166, 19.976], [2.081, 3.135, 19.973], [-1.037, 6.256, 19.971], [0.0, 1.045, 19.979], [-4.83, 3.786, 20.871], [0.379, 2.754, 20.871], [-2.741, 5.877, 20.87], [2.462, 4.841, 20.867], [-4.453, 5.498, 21.754], [0.753, 4.467, 21.758], [-6.55, 3.424, 21.752], [-1.324, 2.371, 21.766], [-3.928, 2.884, 22.365], [1.275, 1.863, 22.357], [-1.842, 4.99, 22.361], [3.356, 3.936, 22.347], [-2.213, 3.269, 23.253], [-5.355, 6.396, 23.237], [-0.121, 5.349, 23.269], [-7.46, 4.324, 23.238]]}}], "notes_on_the_results": {"notes": ["at electron barriers under 0.09 eV the Fermi level is inside r²SCAN's own conduction band, whose electrons may hold the barrier up", "at hole barriers under 0.21 eV the Fermi level is inside r²SCAN's own valence band, whose holes may hold the barrier up", "in all of its cells the two crystals have mixed, so the interface isn't abrupt: the barrier there is that of the mixed layer found, and not of the contact's own crystal and face, and the interface energy includes the heat of that reaction, as far as this thin cell and short search let it go", "the search could add or remove atoms at the chemical potentials given, as if from a reservoir, and the interface energy includes what that gained; had the two crystals been their only source, with pure elements left over, the same cells would give −0.98 J/m², or less if those elements reacted in turn"]}, "run_times": ["structure search with the learned potential PET-MAD, 8 runs (132 to 262 atoms): 831 to 1,755 s each on 16 vCPUs (AMD EPYC).", "r²SCAN relaxation in our DFT code, 3 runs (132 to 262 atoms): 501 to 638 s each on 16 vCPUs (AMD EPYC, Intel Xeon).", "r²SCAN single point in our DFT code (188 atoms): 2,831 s on 16 vCPUs (AMD EPYC).", "r²SCAN single point in our DFT code (262 atoms): 150 s on 60 vCPUs (AMD EPYC).", "r²SCAN single point in our DFT code (132 atoms): 208 s on 16 vCPUs (AMD EPYC)."]}